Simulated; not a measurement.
{"formula": "Hf3Ni4P4", "space_group": "Immm", "property": "band gap", "method": {"name": "HSE06, without phonons or spin–orbit coupling", "program": "dft", "known_error": "In our tests HSE06 closed several narrow gaps, of up to 0.3 eV, and an optical one of 0.75 eV. A zero can also be false where the real crystal has a lower symmetry."}, "values": {"band_gap_eV": 0.0}, "structure": {"cell": {"a": 3.598, "b": 6.72, "c": 12.271}, "sites": [["Hf", "2a", 0, 0, 0], ["Hf", "4j", 0.5, 0, 0.3805], ["Ni", "8l", 0, 0.3077, 0.3238], ["P", "4h", 0, 0.2158, 0.5], ["P", "4i", 0, 0, 0.2202]], "relaxed_in": "r²SCAN", "starting_structure": "a calculated one from the Alexandria database"}, "ground_state": {"method": "r²SCAN", "program": "dft", "energy_above_hull_meV_per_atom": 86, "band_gap_eV": 0.0, "band_gap_with_spin_orbit_eV": 0.0, "magnetic_order": "none"}, "run_times": {"this_property": ["HSE06 single point with band energies (11 atoms, 135 k-points, bands at 14 k-points): 84 s on 16 vCPUs (Intel Xeon)."]}}